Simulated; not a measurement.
{"material": "amorphous SrO on GaN", "family": "amorphous insulators on GaN and silicon carbide", "design": {"channel": "GaN", "host": "Sr", "guest": null, "share": 0.2, "nitrogen": 0}, "what": "one cell of amorphous SrO", "formula": "Sr50O50", "method": "Quenched from the melt with the learned potential PET-MAD, which also gave the vibrations, and relaxed with its cell in r²SCAN (our DFT code). The gap with vibrations is from one snapshot, so its difference from the gap at rest is noisy. A gap is at Γ. It passes over one filled level for every 20 anions, and up to as many empty ones that are spread over fewer than ten atoms. The optical permittivity is from r²SCAN in VASP.", "check_against_measurements": {"summary": "Barriers for holes were compared with 18 photoemission values from three groups, mostly of simple oxides on GaN. A change of insulator within one group's values was 0.63 eV off, against 1.03 eV for predicting no change, but among the metal oxides alone it was hardly better than predicting no change. Barriers for electrons failed the same check (1.6 eV off, no better than no change), and oxynitrides, the interface's own dipole and the other properties are unchecked.", "properties": {"barrier for holes": {"bar": "missed, with an error in a change of 0.63 eV, where 0.5 was allowed and predicting no change gives 1.03", "least_change_taken_as_resolved": "0.65 eV"}}, "failed": {"barrier for electrons": "an error in a change of 1.63 eV, against a bar of 0.50 and 1.60 for predicting no change"}}, "known_limit": "Against 12 measured cases on GaN and SiC, ten of this method's conduction edges were within about 0.8 eV, as often high as low. MgO's was about 3 eV too low, and that of an oxide of Al and Ti 1.5 eV too high. So a change in the barrier for electrons between insulators was no better than predicting none.", "caveats": ["By our own rule, a cell is partly crystallised if its cations' strongest Bragg peak is over half a perfect crystal's. Glassy ones have 0.15 to 0.4 of it, and some lie between.", "The hybrid's gaps of these glasses can miss those of real films by about 2 eV either way. Silica's is 9.9 eV against a measured 8.9 (Afanas'ev and Stesmans, 2000), and MgO's barriers on GaN are 2.3 eV for holes and 0.1 for electrons, against a measured 1.2 and 2.8 (Supardan and colleagues, 2019)."], "quench_ps": 13.8, "partly_crystallised": false, "gap_ev": {"r2scan": 2.158, "hse06": 3.063, "dielectric_dependent_pbe0": 4.284, "dielectric_dependent_pbe0_with_vibrations": 4.164}, "cations": {"Sr": {"anions_around": 4.96, "median_bond_angstrom": 2.504}}, "largest_force_left_ev_angstrom": 0.05, "structure_from_learned_potential": {"lattice_angstrom": [[12.886, 0.0, 0.0], [0.0, 12.886, 0.0], [0.0, 0.0, 12.886]], "sites_fractional": [["Sr", 0.5652, 0.4652, 0.4449], ["Sr", 0.4785, 0.5805, 0.8185], ["Sr", 0.5844, 0.415, 0.1203], ["O", 0.824, 0.9333, 0.4415], ["Sr", 0.0315, 0.2629, 0.3237], ["O", 0.4318, 0.5969, 0.41], ["Sr", 0.68, 0.229, 0.5578], ["Sr", 0.4323, 0.1402, 0.5614], ["O", 0.0507, 0.9537, 0.6135], ["Sr", 0.6868, 0.6229, 0.0169], ["Sr", 0.6938, 0.1238, 0.7916], ["O", 0.0327, 0.0359, 0.9495], ["O", 0.7682, 0.3774, 0.6283], ["O", 0.783, 0.7383, 0.2713], ["O", 0.436, 0.0646, 0.2589], ["Sr", 0.6887, 0.9554, 0.5733], ["O", 0.454, 0.3165, 0.1974], ["Sr", 0.7983, 0.2801, 0.1881], ["Sr", 0.7256, 0.7867, 0.8088], ["O", 0.7755, 0.4337, 0.0695], ["Sr", 0.7692, 0.5477, 0.2614], ["Sr", 0.0035, 0.8401, 0.9656], ["O", 0.4268, 0.8005, 0.2507], ["O", 0.0783, 0.7226, 0.8204], ["O", 0.7263, 0.567, 0.4437], ["O", 0.7111, 0.584, 0.8402], ["O", 0.4694, 0.301, 0.4688], ["Sr", 0.1006, 0.965, 0.1898], ["O", 0.9195, 0.4224, 0.2777], ["Sr", 0.5717, 0.7046, 0.3201], ["Sr", 0.2129, 0.0364, 0.9525], ["Sr", 0.4707, 0.883, 0.8437], ["O", 0.2057, 0.3027, 0.2794], ["Sr", 1.0, 0.2598, 0.9187], ["O", 0.0859, 0.063, 0.3567], ["O", 0.4187, 0.7408, 0.7405], ["Sr", 0.4447, 0.3661, 0.662], ["O", 0.0702, 0.1892, 0.7546], ["Sr", 0.1701, 0.2596, 0.1027], ["Sr", 0.3647, 0.931, 0.1349], ["O", 0.5897, 0.8134, 0.4777], ["O", 0.8064, 0.1093, 0.6449], ["O", 0.5404, 0.5296, 0.632], ["Sr", 0.9704, 0.7957, 0.6893], ["Sr", 0.7834, 0.935, 0.2645], ["O", 0.2944, 0.2255, 0.9529], ["Sr", 0.6341, 0.9646, 0.019], ["Sr", 0.7742, 0.7492, 0.4648], ["Sr", 0.4515, 0.665, 0.0884], ["O", 0.3139, 0.6477, 0.9558], ["Sr", 0.7674, 0.4032, 0.873], ["Sr", 0.3435, 0.4227, 0.2986], ["O", 0.5544, 0.21, 0.7053], ["Sr", 0.2685, 0.132, 0.3303], ["O", 0.9413, 0.4103, 0.8254], ["O", 0.3014, 0.5713, 0.185], ["Sr", 0.1989, 0.0662, 0.6687], ["Sr", 0.2963, 0.6905, 0.3225], ["O", 0.2397, 0.0842, 0.1434], ["O", 0.978, 0.2407, 0.1244], ["O", 0.2015, 0.8632, 0.035], ["O", 0.5145, 0.5156, 0.9917], ["Sr", 0.8902, 0.0817, 0.0548], ["Sr", 0.1868, 0.6817, 0.0848], ["O", 0.9995, 0.6401, 0.0658], ["O", 0.8308, 0.186, 0.8982], ["Sr", 0.1475, 0.916, 0.4508], ["Sr", 0.4741, 0.6921, 0.5733], ["Sr", 0.9378, 0.0655, 0.4994], ["Sr", 0.9444, 0.0434, 0.7808], ["Sr", 0.4104, 0.1693, 0.0995], ["Sr", 0.9728, 0.4526, 0.1062], ["Sr", 0.4167, 0.1412, 0.8298], ["Sr", 0.8362, 0.4046, 0.4459], ["O", 0.4661, 0.0227, 0.9924], ["O", 0.5891, 0.7848, 0.9864], ["O", 0.6314, 0.9529, 0.7952], ["Sr", 0.0393, 0.5553, 0.8858], ["Sr", 0.5567, 0.2019, 0.3231], ["O", 0.1354, 0.7998, 0.2926], ["O", 0.6929, 0.3388, 0.336], ["Sr", 0.3235, 0.4601, 0.9856], ["O", 0.1269, 0.4112, 0.9855], ["O", 0.3164, 0.2129, 0.6885], ["O", 0.9388, 0.2554, 0.4835], ["O", 0.7251, 0.0846, 0.154], ["Sr", 0.9269, 0.2866, 0.668], ["Sr", 0.9621, 0.7417, 0.2212], ["O", 0.9278, 0.9076, 0.1432], ["O", 0.7987, 0.7376, 0.6455], ["O", 0.5866, 0.0762, 0.4731], ["Sr", 0.2136, 0.3152, 0.8009], ["O", 0.3072, 0.01, 0.4836], ["O", 0.6013, 0.5798, 0.1909], ["Sr", 0.4683, 0.9426, 0.3945], ["Sr", 0.2539, 0.7728, 0.8316], ["Sr", 0.7249, 0.5565, 0.6526], ["O", 0.8831, 0.8746, 0.8337], ["O", 0.3498, 0.4403, 0.8017], ["O", 0.3072, 0.9811, 0.7986]]}, "structure_after_r2scan": {"lattice_angstrom": [[13.162, -0.054, 0.065], [-0.054, 12.622, -0.136], [0.065, -0.136, 12.945]], "sites_fractional": [["Sr", 0.5631, 0.461, 0.4407], ["Sr", 0.4778, 0.5835, 0.8198], ["Sr", 0.5837, 0.408, 0.1154], ["O", 0.8251, 0.9342, 0.431], ["Sr", 0.0327, 0.2683, 0.324], ["O", 0.4263, 0.5926, 0.4061], ["Sr", 0.6718, 0.2307, 0.5657], ["Sr", 0.4361, 0.1299, 0.5689], ["O", 0.0477, 0.9518, 0.6122], ["Sr", 0.6815, 0.6237, 0.018], ["Sr", 0.699, 0.1226, 0.7944], ["O", 0.0375, 0.0429, 0.942], ["O", 0.7697, 0.3788, 0.6313], ["O", 0.7863, 0.7325, 0.2648], ["O", 0.4321, 0.0647, 0.2636], ["Sr", 0.6951, 0.9542, 0.561], ["O", 0.4605, 0.3181, 0.2122], ["Sr", 0.7994, 0.276, 0.1858], ["Sr", 0.7285, 0.7922, 0.8116], ["O", 0.7745, 0.4339, 0.0693], ["Sr", 0.7632, 0.5399, 0.258], ["Sr", 0.009, 0.84, 0.9612], ["O", 0.4241, 0.7987, 0.2522], ["O", 0.0826, 0.7253, 0.8128], ["O", 0.7207, 0.5639, 0.443], ["O", 0.7096, 0.5894, 0.8399], ["O", 0.4906, 0.2922, 0.4872], ["Sr", 0.0984, 0.9682, 0.1914], ["O", 0.9185, 0.4264, 0.2769], ["Sr", 0.5655, 0.7006, 0.3181], ["Sr", 0.2148, 0.036, 0.9573], ["Sr", 0.4705, 0.8778, 0.8572], ["O", 0.2067, 0.307, 0.2807], ["Sr", 0.0048, 0.2598, 0.9148], ["O", 0.0883, 0.0675, 0.3604], ["O", 0.4226, 0.7433, 0.7371], ["Sr", 0.4492, 0.363, 0.6683], ["O", 0.0721, 0.1926, 0.7466], ["Sr", 0.1668, 0.2636, 0.1043], ["Sr", 0.3579, 0.9306, 0.14], ["O", 0.5907, 0.8103, 0.4729], ["O", 0.8052, 0.1055, 0.6426], ["O", 0.5401, 0.5283, 0.6308], ["Sr", 0.9675, 0.7929, 0.688], ["Sr", 0.7854, 0.9323, 0.2556], ["O", 0.2968, 0.2334, 0.9578], ["Sr", 0.622, 0.969, 0.0277], ["Sr", 0.7728, 0.746, 0.4575], ["Sr", 0.4507, 0.6628, 0.0888], ["O", 0.3205, 0.6564, 0.9527], ["Sr", 0.7747, 0.4063, 0.8703], ["Sr", 0.3432, 0.4309, 0.295], ["O", 0.5546, 0.2028, 0.7145], ["Sr", 0.267, 0.1354, 0.3356], ["O", 0.945, 0.4138, 0.8248], ["O", 0.3012, 0.5728, 0.1798], ["Sr", 0.2007, 0.0612, 0.6711], ["Sr", 0.2927, 0.6921, 0.3214], ["O", 0.2377, 0.0884, 0.1486], ["O", 0.9783, 0.2404, 0.1226], ["O", 0.1939, 0.8668, 0.0421], ["O", 0.5106, 0.5077, 0.9889], ["Sr", 0.89, 0.0778, 0.0439], ["Sr", 0.189, 0.682, 0.08], ["O", 0.0058, 0.642, 0.0587], ["O", 0.8371, 0.1923, 0.8912], ["Sr", 0.1449, 0.9169, 0.4496], ["Sr", 0.4753, 0.6902, 0.5711], ["Sr", 0.9387, 0.066, 0.4976], ["Sr", 0.948, 0.0446, 0.7746], ["Sr", 0.4021, 0.1739, 0.109], ["Sr", 0.969, 0.4532, 0.1028], ["Sr", 0.4166, 0.1388, 0.8367], ["Sr", 0.8308, 0.4027, 0.4442], ["O", 0.4527, 0.0238, 0.0004], ["O", 0.5796, 0.7823, 0.9952], ["O", 0.6321, 0.9575, 0.8334], ["Sr", 0.0478, 0.5555, 0.8827], ["Sr", 0.5594, 0.1985, 0.3275], ["O", 0.1344, 0.7989, 0.2927], ["O", 0.6945, 0.3385, 0.3306], ["Sr", 0.3229, 0.4594, 0.9812], ["O", 0.1267, 0.4124, 0.984], ["O", 0.3211, 0.2077, 0.6933], ["O", 0.9397, 0.259, 0.4817], ["O", 0.7296, 0.0851, 0.1489], ["Sr", 0.9258, 0.2887, 0.6672], ["Sr", 0.9637, 0.7396, 0.2164], ["O", 0.9311, 0.9079, 0.1387], ["O", 0.7931, 0.747, 0.6408], ["O", 0.5867, 0.0708, 0.4736], ["Sr", 0.2163, 0.3144, 0.7998], ["O", 0.3056, 0.0068, 0.4851], ["O", 0.5984, 0.5754, 0.188], ["Sr", 0.4656, 0.9398, 0.3947], ["Sr", 0.2571, 0.7727, 0.822], ["Sr", 0.719, 0.56, 0.6514], ["O", 0.8865, 0.8757, 0.834], ["O", 0.3462, 0.446, 0.7984], ["O", 0.3066, 0.9763, 0.8031]]}, "run_times": ["r²SCAN and HSE06 on the channel's crystal in our DFT code (4 atoms): 11 s on 16 vCPUs (Intel Xeon).", "melt, quench and vibrations of the glass with PET-MAD, 6 runs (100 atoms): 852 to 1,405 s each on 4 vCPUs (AMD EPYC, Intel Xeon).", "r²SCAN relaxation of the glass in our DFT code, 6 runs (100 atoms): 129 to 1,080 s each on 16 vCPUs (AMD EPYC, Intel Xeon).", "levels of the glass in our DFT code, once with HSE06 and twice with dielectric-dependent PBE0, 6 runs (100 atoms): 289 to 394 s each on 16 vCPUs (AMD EPYC, Intel Xeon).", "melt and quench of the insulator on the channel with PET-MAD, 10 runs (283 atoms): 1,301 to 3,777 s each on 16 vCPUs (AMD EPYC).", "r²SCAN relaxation of the stack in our DFT code, 10 runs (373 atoms): 446 to 1,446 s each on 16 vCPUs (AMD EPYC, Intel Xeon)."]}